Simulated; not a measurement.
{"formula": "La2CuZn4Ge3", "space_group": "P-4m2", "property": "optical response and colour of a metal", "method": {"name": "r²SCAN", "program": "dft", "known_error": "In our tests on 21 metals, its reflectance near 633 nm missed the measured one by 4 percentage points in the median, but by 19 to 28 in copper, TiN and AuAl₂, and in an earlier test by 38 in VN."}, "notes": ["The spectrum is that of independent particles, without local fields or spin–orbit coupling. The free electrons' damping isn't calculated, but taken as 0.1 eV. The transitions between bands are smeared by 0.1 eV, and their lifetimes, which would smooth peaks and dips, are left out.", "A reflectance is a flat surface's at normal incidence, and the colour is that of its mirror reflection in daylight. They and ε are means over polarisations. The film is free-standing and has that mean ε, and the sunlight is AM1.5G. The sphere is far smaller than the wavelength, and a value for a range is a mean over photon energy.", "r²SCAN misplaces the f levels of La, so the transitions from or to them are unreliable.", "The lowest plasmon is taken as the first energy at which ε₁ rises through zero with an ε₂ under 2, or under 5 if that zero is sharp. The strongest peak of energy loss can lie far higher. Over 8 eV ε₁ often grazes zero, so the plasmon can be many eV wide, and another zero could have counted. Its energy hasn't been tested against measurement."], "values": {"unscreened_plasma_energy_of_free_electrons_eV": 3.0, "least_unscreened_plasma_energy_over_polarisations_eV": 1.55, "polarisation_of_plasmon_and_onset": "across c", "lowest_plasmon_eV": 13.61, "interband_onset_eV": null, "reflectance_percent": {"450 nm": 52, "550 nm": 54, "633 nm": 54, "650 nm": 54}, "permittivity_at_633_nm": {"ε1": 5.3, "ε2": 25}, "interband_ε2": {"0.5 eV": 47, "0.75 eV": 23, "1 eV": 34, "1.25 eV": 26, "1.5 eV": 25, "2 eV": 24, "3 eV": 19, "5 eV": 8.4}, "colour_CIELAB": {"L*": 79, "a*": -2, "b*": 2, "C*": 2}, "sunlight_absorbed_by_an_opaque_piece_percent": 45, "daylight_through_a_10_nm_film_percent": 19, "width_of_hyperbolic_range_eV": 0.0, "absorption_of_a_small_sphere_in_water_um2_per_um3": {"400 to 700 nm": 12, "700 to 1350 nm": 4.5}, "mean_interband_ε2_from_800_to_2500_nm": 28}, "structure": {"cell": {"a": 4.266, "c": 10.476}, "sites": [["La", "2g", 0, 0.5, 0.2452], ["Cu", "1a", 0, 0, 0], ["Zn", "1c", 0.5, 0.5, 0.5], ["Zn", "1d", 0, 0, 0.5], ["Zn", "2g", 0, 0.5, 0.8767], ["Ge", "1b", 0.5, 0.5, 0], ["Ge", "2g", 0, 0.5, 0.6394]], "relaxed_in": "r²SCAN", "starting_structure": "a calculated one from the Alexandria database"}, "ground_state": {"method": "r²SCAN", "program": "dft", "energy_above_hull_meV_per_atom": 40, "magnetic_order": "none"}, "notes_on_the_results": {"notes": ["The free electrons' plasma energy is 3.00 eV (3.5 across c and 1.6 along c). The plasmon is given for light polarised across c, where the crystal conducts best. That polarisation's ε₁ first rises through zero at 0.77 eV, but with an ε₂ of 24 that is too damped to count as a plasmon. The lowest zero that is sharp, or has little loss, is the plasmon at 13.61 eV.", "Up to 8 eV, the mean ε₂ of the transitions between bands has a local peak of 33 at 1.0 eV. For light polarised across c, the ε₂ of the transitions between bands is already over 1 at 0.3 eV, the lowest energy that is looked at, so no onset is given. A clear window, in which it stays under 1 just above the plasmon, is looked for only where the plasmon lies under 5 eV.", "At 633 nm, depending on the polarisation, it reflects 53% across c and 57% along c, a contrast of 4 points.", "The absorption of a small sphere of it in water has no strong, clear peak between 0.5 and 5 eV, but rises to 63 μm² per μm³ by 5 eV. The sphere's plasmon needs ε₁ near −3.5 and a small ε₂.", "From 2.32 eV to 3.05 eV, ε₁ is negative for one polarisation and positive for another, and that is the widest of several such stretches. But to count as hyperbolic it has to be larger in size than ε₂ in both, and no such range is 0.05 eV wide. Within that stretch it comes nearest at 2.72 eV, where ε is 2.5 + 19i across c and −2.0 + 16i along c."]}, "run_times": {"this_property": ["r²SCAN single point with independent-particle optics (10 atoms, 294 k-points, 147-point k-mesh for the optics, 147 bands, k·p interpolation between the k-points): 72 s on 4 vCPUs (AMD EPYC)."]}}